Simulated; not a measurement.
{"formula": "La6Cu6O17", "space_group": "C2/m", "property": "phonon spectrum", "method": {"name": "harmonic phonons by finite displacements in r²SCAN", "program": "Our DFT code for the forces and phonopy 4.13 for the dynamical matrices, with our own scripts for the force constants, their interpolation and the sums", "known_error": "In our tests of r²SCAN, 11 of 136 crystals with a measured structure had an imaginary mode, and in 7 crystals whose lowest mode was at 20i to 73i cm⁻¹, VASP's lay within 9 cm⁻¹ of it. Those tests had phonopy's usual interpolation, and not this one, which hasn't been tested against measurement. It's least sure for the softest sound waves, which it can make too stiff or too soft, above all in layers, chains or molecules."}, "notes": ["The force constants are from frozen waves at 6 distinct wavevectors, on a superlattice that is at least 13 Å across.", "The k-mesh stands for a supercell 40 Å across, and not the 48 or more that we aim at in a metal, to keep within our limits on one calculation's memory and time.", "The electrons are smeared by 0.15 eV, which weakens any anomaly that comes from the Fermi surface.", "The zone's boundary is listed only where a wave doubles the cell.", "In a metal an imaginary mode can depend on the functional: in our test on a compound without moments, one of about 70i cm⁻¹ in r²SCAN was a real 75 in PBEsol.", "The k-points can move a metal's low modes far: in our tests a denser mesh raised one by half in one metal, and made a large imaginary one real in another.", "A negative frequency is an imaginary one.", "Wavevectors q are in the reciprocal axes of the conventional cell. After ≡ comes the shortest equivalent one."], "caution": "Some of these results are doubtful; see the notes after them.", "structure": {"cell": {"a": 6.731, "b": 11.681, "c": 10.493, "beta": 97.13}, "sites": [["La", "4i", 0.4564, 0, 0.7606], ["La", "8j", 0.048, 0.1666, 0.26], ["Cu", "2a", 0, 0, 0], ["Cu", "2c", 0, 0, 0.5], ["Cu", "4e", 0.25, 0.25, 0], ["Cu", "4h", 0, 0.3374, 0.5], ["O", "2d", 0, 0.5, 0.5], ["O", "4g", 0, 0.1667, 0], ["O", "4h", 0, 0.1684, 0.5], ["O", "4i", 0.113, 0, 0.6668], ["O", "4i", 0.1884, 0, 0.1418], ["O", "8j", 0.0973, 0.3375, 0.6693], ["O", "8j", 0.1972, 0.3305, 0.1416]], "relaxed_in": "r²SCAN", "starting_structure": "a calculated one from the Materials Project"}, "values": {"has_imaginary_modes": true, "most_imaginary_frequency_cm-1": -200, "most_imaginary_at": "q = (1, 0, 0) ≡ (0, 1, 0)", "highest_frequency_cm-1": 681, "optical_frequencies_at_gamma_cm-1": [-196, -92, 24, 54, 63, 87, 89, 93, 99, 99, 120, 128, 132, 139, 142, 142, 149, 150, 153, 154, 163, 169, 169, 170, 173, 174, 180, 182, 190, 210, 212, 223, 224, 228, 231, 232, 237, 241, 246, 256, 269, 271, 279, 289, 296, 298, 301, 315, 334, 334, 352, 358, 358, 362, 362, 370, 379, 386, 387, 392, 395, 395, 446, 446, 450, 465, 473, 478, 488, 518, 520, 525, 525, 533, 536, 558, 559, 582, 591, 596, 608, 610, 612, 681], "frequencies_at_zone_boundary_cm-1": {"q = (1, 0, 0) ≡ (0, 1, 0)": [-200, -107, -49, 50, 69, 78, 80, 86, 86, 88, 94, 104, 106, 113, 114, 120, 134, 136, 137, 138, 140, 150, 154, 155, 156, 161, 164, 168, 173, 181, 190, 191, 197, 214, 215, 219, 230, 235, 237, 241, 250, 254, 260, 260, 266, 290, 292, 292, 294, 302, 317, 324, 334, 346, 348, 356, 368, 370, 371, 377, 381, 389, 390, 425, 429, 446, 460, 461, 464, 467, 469, 481, 484, 504, 525, 530, 532, 544, 547, 563, 575, 587, 593, 608, 633, 637, 653], "q = (1, 0, 1/2) ≡ (0, 1, 1/2)": [-200, -106, -44, 51, 72, 76, 83, 88, 89, 90, 92, 94, 99, 101, 104, 119, 136, 138, 144, 147, 148, 149, 153, 157, 158, 158, 163, 170, 176, 186, 188, 190, 196, 203, 218, 221, 229, 233, 243, 247, 248, 249, 252, 266, 278, 280, 286, 291, 299, 301, 321, 323, 326, 346, 357, 358, 364, 368, 368, 377, 384, 390, 390, 427, 430, 446, 455, 463, 464, 470, 471, 479, 484, 504, 526, 532, 534, 539, 544, 566, 569, 588, 607, 607, 629, 629, 658], "q = (1/2, 1/2, 0)": [-196, -103, 33, 43, 71, 72, 76, 86, 91, 97, 97, 104, 104, 113, 118, 120, 124, 136, 137, 139, 141, 147, 149, 155, 158, 163, 170, 170, 190, 190, 191, 193, 200, 203, 208, 210, 215, 238, 240, 246, 251, 252, 260, 266, 272, 276, 292, 298, 299, 301, 323, 325, 345, 346, 351, 354, 360, 365, 367, 368, 384, 385, 389, 394, 417, 444, 450, 452, 467, 469, 477, 480, 485, 500, 502, 530, 533, 537, 554, 562, 574, 591, 604, 606, 620, 642, 650], "q = (1/2, 1/2, 1/2)": [-196, -101, 39, 40, 67, 76, 78, 83, 90, 90, 100, 104, 107, 110, 112, 120, 127, 128, 142, 144, 147, 147, 154, 155, 159, 163, 171, 173, 182, 186, 192, 193, 197, 202, 209, 213, 215, 236, 240, 247, 249, 255, 265, 267, 273, 274, 292, 294, 299, 302, 323, 328, 345, 346, 350, 354, 358, 366, 366, 370, 382, 382, 392, 399, 419, 441, 449, 453, 467, 469, 477, 480, 485, 500, 503, 527, 532, 540, 557, 567, 569, 590, 596, 613, 619, 643, 650], "q = (0, 0, 1/2)": [-196, -82, 21, 32, 47, 48, 59, 64, 73, 77, 93, 94, 103, 105, 124, 130, 133, 140, 146, 149, 151, 154, 156, 160, 169, 170, 170, 176, 177, 178, 178, 195, 217, 218, 222, 224, 225, 227, 232, 241, 242, 250, 256, 267, 273, 276, 292, 294, 296, 300, 317, 333, 333, 345, 358, 358, 362, 366, 374, 377, 387, 387, 391, 396, 398, 444, 446, 451, 463, 473, 480, 485, 518, 520, 525, 535, 535, 543, 543, 554, 561, 594, 595, 609, 611, 654, 662]}, "dispersion_cm-1": {"(ζ, 0, 0)": {"ζ = 0": [-196, -92, 0, 0, 0, 24, 54, 63, 87, 89, 93, 99, 99, 120, 128, 132, 139, 142, 142, 149, 150, 153, 154, 163, 169, 169, 170, 173, 174, 180, 182, 190, 210, 212, 223, 224, 228, 231, 232, 237, 241, 246, 256, 269, 271, 279, 289, 296, 298, 301, 315, 334, 334, 352, 358, 358, 362, 362, 370, 379, 386, 387, 392, 395, 395, 446, 446, 450, 465, 473, 478, 488, 518, 520, 525, 525, 533, 536, 558, 559, 582, 591, 596, 608, 610, 612, 681], "ζ = 1/2*": [-196, -104, 19, 48, 60, 68, 74, 90, 92, 98, 99, 105, 109, 109, 114, 121, 126, 131, 136, 146, 148, 150, 153, 154, 157, 160, 162, 171, 184, 184, 190, 196, 197, 206, 222, 223, 225, 232, 237, 245, 249, 254, 258, 261, 272, 278, 293, 296, 301, 302, 323, 333, 333, 352, 353, 359, 360, 361, 368, 373, 382, 387, 393, 394, 401, 441, 459, 464, 464, 468, 469, 477, 492, 497, 502, 529, 532, 536, 553, 565, 569, 598, 602, 606, 620, 635, 654], "ζ = 1": [-200, -107, -49, 50, 69, 78, 80, 86, 86, 88, 94, 104, 106, 113, 114, 120, 134, 136, 137, 138, 140, 150, 154, 155, 156, 161, 164, 168, 173, 181, 190, 191, 197, 214, 215, 219, 230, 235, 237, 241, 250, 254, 260, 260, 266, 290, 292, 292, 294, 302, 317, 324, 334, 346, 348, 356, 368, 370, 371, 377, 381, 389, 390, 425, 429, 446, 460, 461, 464, 467, 469, 481, 484, 504, 525, 530, 532, 544, 547, 563, 575, 587, 593, 608, 633, 637, 653]}, "(0, ζ, 0)": {"ζ = 0": [-196, -92, 0, 0, 0, 24, 54, 63, 87, 89, 93, 99, 99, 120, 128, 132, 139, 142, 142, 149, 150, 153, 154, 163, 169, 169, 170, 173, 174, 180, 182, 190, 210, 212, 223, 224, 228, 231, 232, 237, 241, 246, 256, 269, 271, 279, 289, 296, 298, 301, 315, 334, 334, 352, 358, 358, 362, 362, 370, 379, 386, 387, 392, 395, 395, 446, 446, 450, 465, 473, 478, 488, 518, 520, 525, 525, 533, 536, 558, 559, 582, 591, 596, 608, 610, 612, 681], "ζ = 1/2*": [-198, -100, -8, 39, 44, 50, 72, 77, 81, 91, 100, 102, 111, 119, 124, 125, 128, 136, 136, 138, 140, 145, 150, 153, 167, 169, 173, 174, 181, 184, 189, 192, 199, 208, 211, 215, 223, 233, 236, 244, 246, 253, 258, 271, 273, 280, 292, 295, 298, 302, 314, 324, 335, 350, 351, 356, 368, 368, 369, 376, 383, 389, 393, 411, 418, 448, 452, 457, 458, 461, 477, 484, 504, 514, 520, 527, 533, 543, 550, 565, 582, 584, 592, 609, 620, 625, 669], "ζ = 1": [-200, -107, -49, 50, 69, 78, 80, 86, 86, 88, 94, 104, 106, 113, 114, 120, 134, 136, 137, 138, 140, 150, 154, 155, 156, 161, 164, 168, 173, 181, 190, 191, 197, 214, 215, 219, 230, 235, 237, 241, 250, 254, 260, 260, 266, 290, 292, 292, 294, 302, 317, 324, 334, 346, 348, 356, 368, 370, 371, 377, 381, 389, 390, 425, 429, 446, 460, 461, 464, 467, 469, 481, 484, 504, 525, 530, 532, 544, 547, 563, 575, 587, 593, 608, 633, 637, 653]}, "(0, 0, ζ)": {"ζ = 0": [-196, -92, 0, 0, 0, 24, 54, 63, 87, 89, 93, 99, 99, 120, 128, 132, 139, 142, 142, 149, 150, 153, 154, 163, 169, 169, 170, 173, 174, 180, 182, 190, 210, 212, 223, 224, 228, 231, 232, 237, 241, 246, 256, 269, 271, 279, 289, 296, 298, 301, 315, 334, 334, 352, 358, 358, 362, 362, 370, 379, 386, 387, 392, 395, 395, 446, 446, 450, 465, 473, 478, 488, 518, 520, 525, 525, 533, 536, 558, 559, 582, 591, 596, 608, 610, 612, 681], "ζ = 1/4*": [-196, -87, 19, 22, 28, 45, 54, 58, 79, 80, 95, 96, 103, 122, 123, 131, 131, 141, 144, 149, 150, 156, 157, 159, 169, 170, 171, 175, 176, 178, 180, 192, 213, 215, 223, 223, 227, 229, 234, 239, 240, 248, 256, 268, 272, 278, 290, 295, 296, 301, 316, 334, 334, 349, 355, 358, 362, 368, 370, 378, 387, 387, 391, 395, 397, 444, 446, 450, 464, 473, 479, 487, 518, 520, 525, 529, 535, 536, 556, 560, 564, 593, 595, 610, 611, 630, 676], "ζ = 1/2": [-196, -82, 21, 32, 47, 48, 59, 64, 73, 77, 93, 94, 103, 105, 124, 130, 133, 140, 146, 149, 151, 154, 156, 160, 169, 170, 170, 176, 177, 178, 178, 195, 217, 218, 222, 224, 225, 227, 232, 241, 242, 250, 256, 267, 273, 276, 292, 294, 296, 300, 317, 333, 333, 345, 358, 358, 362, 366, 374, 377, 387, 387, 391, 396, 398, 444, 446, 451, 463, 473, 480, 485, 518, 520, 525, 535, 535, 543, 543, 554, 561, 594, 595, 609, 611, 654, 662]}}, "density_of_states": {"bin_width_cm-1": 40, "percent_of_modes": [1, 5, 8, 11, 9, 8, 8, 5, 6, 9, 2, 7, 4, 5, 4, 3, 1, 0], "percent_imaginary": 2.7}, "mean_frequency_cm-1": null, "zero_point_energy_meV_per_atom": null, "vibrational_entropy_J_per_K_mol_atoms": null, "isochoric_heat_capacity_J_per_K_mol_atoms": null}, "ground_state": {"method": "r²SCAN", "program": "our DFT code", "energy_above_hull_meV_per_atom": 69, "magnetic_order": "none"}, "notes_on_the_results": {"notes": ["For the interpolation, each force constant is shared among its pair's periodic images, with weights that fall as the seventh power of their distance, and the shares are then adjusted to meet Born and Huang's conditions of rotational invariance and zero stress. That leaves the modes at the superlattice's own wavevectors as they were calculated.", "The imaginary modes weren't calculated again with more k-points, although too few can make one where the bands are steep.", "There are imaginary modes at 6 of the 6 wavevectors that were calculated. The lowest calculated mode is 200i cm⁻¹ at the zone-boundary point q = (1, 0, 0) ≡ (0, 1, 0). It has 94% of its kinetic energy on O, and moves the atoms mostly along a. O moves furthest. So the crystal, as calculated, would distort at 0 K, unless zero-point motion prevents it. Heat can make such a structure stable, which harmonic phonons can't show.", "The sums over the modes don't count as values, since they need every mode to be real. With every imaginary mode, which is 2.7% of all, taken as a real one of the same size, the sums over the zone give a mean frequency of 297 cm⁻¹, a zero-point energy of 55.2 meV per atom, and at 298 K an entropy of 23.5 and a heat capacity of 20.5 J/(K·mol of atoms). The lowest gap in the spectrum runs from 431 to 440 cm⁻¹.", "It's calculated as a metal, without LO–TO splitting, so if the real crystal has a gap, the top of each band of modes may be too low.", "The dispersion's lines are in the reciprocal axes of the conventional cell, and run from Γ up to the wave that doubles the primitive cell. A point with * is interpolated, which is least sure for the lowest branches, and can make a real mode imaginary, or an imaginary one real.", "The remaining notes are on the crystal's structure and ground state.", "Learned potentials relaxed some other structures of this formula and put them higher, and DFT didn't calculate them, so one may still be lower.", "By the formula's charges, there are holes on its Cu or its anions, which r²SCAN may spread too far. So the real crystal may have moments or a gap, as most other salts with such holes do in our calculations."]}, "run_times": {"this_property": ["Our DFT code, r²SCAN single point, 229 runs: from 23 s (29 atoms, 128 k-points) to 7.2 min (58 atoms, 64 k-points) on 16 vCPUs, summing to 7.1 h.", "phonopy, phonon spectrum and thermal properties from given force constants (29 atoms): 3 s on 4 vCPUs (AMD EPYC).", "phonopy, phonon spectrum and thermal properties from given force constants (29 atoms): 11 s on 1 vCPU (Intel Xeon).", "phonopy, phonon density of states from given force constants (29 atoms): 3 s on 1 vCPU (Intel Xeon).", "phonopy, phonon dispersion from given force constants (29 atoms): 1 s on 1 vCPU (Intel Xeon).", "Together these used 114 vCPU-hours."]}}